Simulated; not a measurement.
{"material": "amorphous Sc₀.₈Y₀.₂O₁.₅ on GaN", "family": "amorphous insulators on GaN and silicon carbide", "design": {"channel": "GaN", "host": "Sc", "guest": "Y", "share": 0.2, "nitrogen": 0}, "what": "band alignment of amorphous Sc₀.₈Y₀.₂O₁.₅ on GaN(0001)", "method": "The line-up is the mean of 10 stacks in r²SCAN, and the insulator's edges are the median of 5 vibrating cells in dielectric-dependent PBE0. All were quenched with the learned potential PET-MAD. The channel's edges are HSE06's, with spin–orbit coupling. The code is our DFT code, but for the channel's lattice and spin–orbit shift and the permittivity, which are VASP's. The interfaces are abrupt, with no interlayer. A stack has a gap if r²SCAN gives it over 0.3 eV at its one k-point. The others are averaged in, and the barriers are unsound if they are the majority. VASP is version 6.6.1, in our patched build r9 for the channel, and our patched build r10 for the permittivity. Stacks and cells of the glass are tested by their structures, with limits of our own, and those that fail are left out of the means. A stack fails if no chain of bonds leads through its insulator, if it holds a molecule of N₂, or if it partly crystallised. A cell of the glass fails for either of the last two reasons, and also counts as partly crystallised if neighbouring cations' bond-order vectors q₆ overlap by over 0.5 on average. One with a bond between two anions is also run in r²SCAN on 2×2×2 k-points, and fails unless it has a gap of at least 0.5 eV there. Any that fail several tests are counted under only one. The method's own check against measurements was made without these tests. PET-MAD gives forces in two ways, as the gradient of its energy and by a quicker direct prediction, which needn't agree with it. The glass alone was quenched with the gradient. The stacks, and the glasses in the method's own check against measurements, were quenched with the direct forces. On average, the middles of the stacks' films are 82% as dense as the glass. The optical permittivity is from r²SCAN in VASP.", "check_against_measurements": {"summary": "Barriers for holes were compared with 18 photoemission values from three groups, mostly of simple oxides on GaN. A change of insulator within one group's values was 0.63 eV off, against 1.03 eV for predicting no change, but among the metal oxides alone it was hardly better than predicting no change. Barriers for electrons failed the same check (1.6 eV off, no better than no change), and oxynitrides, the interface's own dipole and the other properties are unchecked.", "properties": {"barrier for holes": {"bar": "missed, with an error in a change of 0.63 eV, where 0.5 was allowed and predicting no change gives 1.03", "least_change_taken_as_resolved": "0.65 eV"}}, "failed": {"barrier for electrons": "an error in a change of 1.63 eV, against a bar of 0.50 and 1.60 for predicting no change"}}, "known_limit": "Against 12 measured cases on GaN and SiC, ten of this method's conduction edges were within about 0.8 eV, as often high as low. MgO's was about 3 eV too low, and that of an oxide of Al and Ti 1.5 eV too high. So a change in the barrier for electrons between insulators was no better than predicting none.", "caveats": ["By our own rule, a cell is partly crystallised if its cations' strongest Bragg peak is over half a perfect crystal's. Glassy ones have 0.15 to 0.4 of it, and some lie between.", "The hybrid's gaps of these glasses can miss those of real films by about 2 eV either way. Silica's is 9.9 eV against a measured 8.9 (Afanas'ev and Stesmans, 2000), and MgO's barriers on GaN are 2.3 eV for holes and 0.1 for electrons, against a measured 1.2 and 2.8 (Supardan and colleagues, 2019)."], "percent_of_stacks_with_a_gap": 100.0, "channel_gap_ev": 3.154, "values": {"electron_barrier_ev": 1.797, "hole_barrier_ev": 0.949, "insulator_gap_ev": 5.9, "density_g_cm3": 3.964, "optical_permittivity": 4.059}, "standard_errors_of_sampling": {"electron_barrier_ev": 0.084, "hole_barrier_ev": 0.096, "insulator_gap_ev": 0.129, "density_g_cm3": 0.041, "optical_permittivity": 0.034}, "tests_of_the_structures": {"stacks": {"calculated": 10, "passed": 10}, "cells_of_the_glass": {"calculated": 6, "passed": 5, "partly_crystallised": 1}}, "definitions": "The barrier for holes is the channel's valence edge less the insulator's, and that for electrons is the insulator's conduction edge less the channel's. By our own rule, the glass's valence edge passes over one filled level for every 20 anions, which in oxides usually puts it 0.2 to 0.7 eV under the highest, and with nitrogen can put it further. Its conduction edge passes over up to as many empty levels that are spread over fewer than ten atoms.", "run_times": ["r²SCAN and HSE06 on the channel's crystal in our DFT code (4 atoms): 11 s on 16 vCPUs (Intel Xeon).", "melt and quench of the insulator on the channel with PET-MAD, 10 runs (287 atoms): 608 to 1,584 s each on 16 vCPUs (AMD EPYC, Intel Xeon).", "r²SCAN relaxation of the stack in our DFT code, 10 runs (377 atoms): 322 to 886 s each on 16 vCPUs (AMD EPYC, Intel Xeon).", "melt, quench and vibrations of the glass with PET-MAD, on its energy's gradient, 6 runs (100 atoms): 3,482 to 4,461 s each on 4 vCPUs (AMD EPYC).", "r²SCAN relaxation of the glass in our DFT code, 6 runs (100 atoms): 92 to 617 s each on 16 vCPUs (AMD EPYC, Intel Xeon).", "levels of the glass in our DFT code, once with HSE06 and twice with dielectric-dependent PBE0, 6 runs (100 atoms): 216 to 330 s each on 16 vCPUs (AMD EPYC, Intel Xeon)."]}